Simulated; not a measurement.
{"step": "Ti(N(CH3)2)2* → Ti(CH3NCH2)(N(CH3)2)* + H*", "face": "C54-TiSi₂(131)", "about": "Part of a network of reactions for the thermal atomic layer deposition of TiSi2 on itself. The slab was cut from the crystal at rev-vdW-DF2's lattice (a = 4.805, b = 8.267, c = 8.541 Å), and is 7.5 Å thick, with its lowest 50% of atoms held and Si and Ti outermost. In rev-vdW-DF2 its surface energy is 10% above that of the lowest face that was tried, (111), at chemical potentials midway between those of the film's equilibria with its two neighbouring solids. In rev-vdW-DF2's tests of this slab with Cl, CO and an adatom, a finer k-mesh than the energies' moved an energy of adsorption by up to 0.01 eV (0.8%), a wider cell (where the site was the same) by 0.008 eV (0.5%), and more held layers by 0.01 eV (0.7%), where the percentages are of those energies' mean size. By rev-vdW-DF2's static energies this ending would take up more Si even at the film's Si-poor limit, so a lone fragment here binds to a face that would probably be partly covered. The film is taken to be this form of the crystal, though it may grow in another, or be amorphous.", "method": "Plane-wave PAW DFT in our DFT code. rev-vdW-DF2 made the structures and vibrations, from starts that learned potentials proposed, and r²SCAN+rVV10, optB88-vdW and RPBE are single points on those structures. optB88-vdW is close kin to rev-vdW-DF2, so their agreement shows little, and RPBE has no dispersion, so it binds large fragments too weakly. A star marks what is adsorbed. Each fragment is alone in its cell on a clean face, where a film that grows is crowded and rough. Energies are electronic, with no zero-point energy unless they say so. The slab is Ti24Si48, with its lowest 36 atoms held, in a cell of 1.11 nm² by 25 Å, with a dipole correction. Its k-mesh is 2×2 shifted for structures and 3×3 shifted for energies, which are extrapolated from a Gaussian smearing of 0.2 eV. Each energy had a search for lower electronic states. rev-vdW-DF2's also tested for a magnet, and the other methods have spin only where it found one. Wavenumbers are with the slab held still, so by the reduced mass the stretch of a bond to one of its atoms is too low, by up to about half where that atom is much the lighter. Reactants and products are each at their lowest found, and apart, from runs that aren't among those timed here. Atoms count as bonded within 1.22 times the sum of their covalent radii plus 0.1 Å, and hollows of different stacking aren't told apart.", "search": "The learned potential PET-MAD began 18 scans and 40 guesses with the bonds half made, and refined the lowest, which it also tried at 24 other places. Another learned potential climbed from 32 copies of the lowest tops. DFT tried 4 of the lowest paths, and a lower one may exist. Moves between sites and conformers are taken to be faster than the step. One calculator jumped between all these structures, which is the likely cause of any warning on its trajectory's energy.", "known_errors": ["Against 15 barriers of small molecules on Ru, Rh, Ir and NiAl, derived from measurements (three are those of functionals that match molecular beams, one of them RPBE), the mean absolute error was 0.41 eV (46% of the mean size) in rev-vdW-DF2, 0.50 (55%) in r²SCAN+rVV10, 0.35 (39%) in optB88-vdW and 0.16 (18%) in RPBE. On average rev-vdW-DF2 put the 7 from the gas 0.56 eV (77%) too low, the 5 splittings on the surface 0.29 eV (31%) too low and the 3 recombinations 0.28 eV (22%) too high. In rev-vdW-DF2, 29 differences between them of over 0.2 eV (0.87 on average) were 58% off, and 86% had the right sign. So rev-vdW-DF2 missed our pass mark (0.2 eV and 25%, with differences under 50% off and 85% right in sign). RPBE met it. Trends between faces are barely tested. No measured case had a halogen, a precursor or a large ligand, or was on Mo or a silicide.", "In all 26 whole reactions that were checked against tabulated enthalpies (of metal halides, carbonyls and RuO₄), all four methods put the way from the gaseous precursor to the film too far uphill, by a mean 1.6 to 1.9 eV a molecule (47% to 57% of the mean size). Their spread doesn't show this error, and how it's shared among the steps is unknown.", "A random 162 steps were searched again on PET-MAD alone, about three times as hard and from another seed. In rev-vdW-DF2 its top was over 0.1 eV lower (about 14% of a typical barrier) in 24, and that much higher in 11. Only 10 of the lower ones were converged saddles that lead to the products, and those were at most 0.5 eV lower.", "As a test of the program alone, VASP made r²SCAN+rVV10 single points on the same structures for 1099 steps of smaller fragments without spin. Its barriers differed from our DFT code's by a mean 0.004 eV (0.6% of their mean size), and by at most 0.03."], "outcome": "The top is a saddle that was converged on DFT's forces, with a negative curvature along its mode. DFT relaxations from its two sides gave the structures before and after it. Those could stop at 0.05 eV/Å, so either may be a shelf and no true minimum.", "top_above_the_reactants_eV": {"rev-vdW-DF2": 0.48, "r²SCAN+rVV10": 0.53, "optB88-vdW": 0.55, "RPBE": 0.66, "range": "0.18 eV, 32% of their mean size (0.07 eV without RPBE)"}, "reaction_energy_eV": {"rev-vdW-DF2": 0.17, "r²SCAN+rVV10": 0.2, "optB88-vdW": 0.17, "RPBE": 0.21, "range": "0.04 eV, 21% of their mean size (0.03 eV without RPBE)", "signs": "agree"}, "rates": {"about": "By transition-state theory, at kT/h over the highest in free energy of the top and the two sides, with no tunnelling, diffusion or count of equivalent paths. Where two fragments meet, a constant is per site, and is to be multiplied by both coverages. The adsorbate's atoms vibrate harmonically on a rigid slab, with imaginary modes and those under 50 cm⁻¹ raised to that, which understates the entropy of what is loosely bound.", "°C": [200, 300, 400], "forward": {"rev-vdW-DF2_zero_point_change_to_the_top_eV": -0.13, "rev-vdW-DF2_prefactor_over_the_top_at_300_°C_per_s": "6.9e+11", "log10_rate_constant_per_s": {"rev-vdW-DF2": [8.2, 8.8, 9.3], "r²SCAN+rVV10": [7.6, 8.3, 8.9], "optB88-vdW": [7.4, 8.2, 8.8], "RPBE": [6.2, 7.2, 7.9], "range": [2.0, 1.6, 1.4], "range_without_RPBE": [0.8, 0.6, 0.5]}}, "backward": {"rev-vdW-DF2_zero_point_change_to_the_top_eV": 0.01, "rev-vdW-DF2_prefactor_over_the_top_at_300_°C_per_s": "8.4e+11", "log10_rate_constant_per_s": {"rev-vdW-DF2": [8.7, 9.2, 9.6], "r²SCAN+rVV10": [8.3, 8.9, 9.4], "optB88-vdW": [7.8, 8.5, 9.0], "RPBE": [7.0, 7.9, 8.5], "range": [1.7, 1.3, 1.1], "range_without_RPBE": [0.9, 0.7, 0.6]}}}, "in_rev-vdW-DF2": {"apart": {"Ti(N(CH3)2)2*": "Ti to 3 Si and 2 Ti; N to 1 Ti (×2)", "Ti(CH3NCH2)(N(CH3)2)*": "Ti to 3 Si and 2 Ti; N to 1 Ti (×2)", "H*": "H to 2 Ti"}, "along_the_path": {"before": {"eV_against_the_top_on_the_structures_mesh": -0.48, "parting_C7–H9_Å": 1.14, "bonded": "Ti to 3 Si and 2 Ti; N to 1 Ti (×2); C to 1 Ti; H to 1 Ti"}, "top": {"eV_against_the_top_on_the_structures_mesh": 0.0, "parting_C7–H9_Å": 1.77, "bonded": "Ti to 3 Si and 2 Ti; N to 1 Ti (×2); C to 1 Ti; H to 1 Si and 1 Ti"}, "after": {"eV_against_the_top_on_the_structures_mesh": 0.0, "parting_C7–H9_Å": 1.95, "bonded": "Ti to 3 Si and 2 Ti; N to 1 Ti (×2); C to 1 Ti; H to 1 Si and 1 Ti"}}, "at_the_top": {"bonds_to_the_slab_Å": {"Ti1–Si(s)": [2.51, 2.57, 2.77], "Ti1–Ti(s)": [2.89, 2.92], "N6–Ti(s)": [2.24], "C7–Ti(s)": [2.29], "H9–Si(s)": [1.73], "H9–Ti(s)": [1.82], "N15–Ti(s)": [2.15]}, "own_bonds_Å": {"Ti1–N6": 2.0, "C2–N6": 1.48, "N6–C7": 1.39, "Ti1–N15": 2.08, "C11–N15": 1.47, "Ti1–C16": 2.5, "N15–C16": 1.46, "Ti1–H17": 2.13}, "bader_charge_e": -0.21, "bader_charges_e": {"Ti1": 1.41, "C2": 0.27, "N6": -1.23, "C7": 0.21, "C11": 0.3, "N15": -1.19, "C16": 0.26}, "work_function_eV": {"clean": 4.38, "with_it": 3.32}, "d_band_centre_of_the_bonded_atoms_when_clean_eV": 0.95, "largest_move_of_a_slab_atom_Å": 0.18, "wavenumbers_cm-1": "170i 85 95 110 130 158 178 190 203 212 223 241 258 276 285 326 339 372 462 492 530 620 785 881 896 978 1035 1061 1067 1071 1102 1111 1190 1195 1242 1355 1387 1391 1396 1398 1416 1426 1431 1446 1451 1506 2614 2867 2872 2888 2925 2932 2947 2961 2979 2990 3071", "structure_Å": "Ti1 0.00 0.00 1.48; C2 2.28 -0.60 2.88; H3 1.66 -1.48 2.62; H4 2.27 -0.46 3.97; H5 3.30 -0.84 2.53; N6 1.76 0.61 2.21; C7 2.58 1.73 2.26; H8 3.51 1.63 2.84; H9 3.54 2.19 0.84; H10 2.08 2.70 2.36; C11 -0.89 -2.68 3.03; H12 -0.41 -2.33 3.96; H13 -0.20 -3.38 2.52; H14 -1.80 -3.24 3.30; N15 -1.21 -1.56 2.13; C16 -2.04 -0.56 2.81; H17 -1.85 0.48 2.42; H18 -1.85 -0.54 3.90; H19 -3.12 -0.69 2.63; Si(s) 0.86 -1.00 -0.66; Si(s) -1.88 0.26 -0.54; Si(s) -0.31 2.16 0.12; Ti(s) -1.33 -2.15 0.08; Ti(s) 2.36 1.03 0.09; Si(s) 4.52 2.27 -0.59"}}, "run_times": ["a search for a fragment's poses with the learned potential PET-MAD (91 atoms): 1,796 s on 16 vCPUs (Intel Xeon).", "a search for a step's saddles with the learned potential PET-MAD (91 atoms): 1,899 s on 16 vCPUs (AMD EPYC).", "rev-vdW-DF2 search for a saddle and its ends in our DFT code, with the learned potential PET-MAD choosing the steps, 2 runs (91 atoms): 481 to 640 s each on 16 vCPUs (AMD EPYC, Intel Xeon).", "rev-vdW-DF2 relaxation of a slab in our DFT code (72 atoms): 31 s on 16 vCPUs (AMD EPYC).", "rev-vdW-DF2 single point on a slab in our DFT code, with a search for lower electronic states, 3 runs (72 to 91 atoms): 14 to 344 s each on 16 vCPUs (AMD EPYC).", "r²SCAN+rVV10 single point on a slab in our DFT code, with a search for lower electronic states, 2 runs (72 to 91 atoms): 104 to 123 s each on 16 vCPUs (AMD EPYC).", "optB88-vdW single point on a slab in our DFT code, with a search for lower electronic states, 2 runs (72 to 91 atoms): 28 to 31 s each on 16 vCPUs (AMD EPYC).", "RPBE single point on a slab in our DFT code, with a search for lower electronic states, 2 runs (72 to 91 atoms): 38 to 40 s each on 16 vCPUs (AMD EPYC, Intel Xeon).", "searches for saddles and their ends with a learned potential, and not DFT (91 atoms): 36 s on one shared H100.", "rev-vdW-DF2 force constants of an adsorbate by finite differences in our DFT code, 4 runs (91 atoms): 335 to 1,138 s each on 16 vCPUs (AMD EPYC, Intel Xeon)."]}